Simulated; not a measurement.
{"formula": "ZrMn3Pd12", "space_group": "P4/mmm", "property": "altermagnetism and spin splitting", "method": {"name": "r²SCAN", "program": "dft", "known_error": "Its classing of a given order agreed with a second analysis for all 137 antiferromagnets in our tests, so it is as sure as the calculated order and structure."}, "notes": ["These values belong to the calculated collinear order, which may well not be the real one, and another order would have others.", "The remaining notes are on the crystal's structure and ground state.", "r²SCAN can give a metal moments that are too large, or that the real one lacks, and can choose the wrong order."], "caution": "The crystal's structure or ground state is in some doubt; see the notes after the results.", "values": {"is_altermagnet": false, "largest_spin_moment_within_a_sphere_μB": 4.21}, "structure": {"cell": {"a": 3.936, "c": 15.66}, "sites": [["Zr", "1a", 0, 0, 0], ["Mn", "1b", 0, 0, 0.5], ["Mn", "2g", 0, 0, 0.2549], ["Pd", "1c", 0.5, 0.5, 0], ["Pd", "1d", 0.5, 0.5, 0.5], ["Pd", "2h", 0.5, 0.5, 0.2526], ["Pd", "4i", 0, 0.5, 0.1281], ["Pd", "4i", 0, 0.5, 0.3771]], "relaxed_in": "r²SCAN", "starting_structure": "a calculated one from the Alexandria database"}, "ground_state": {"method": "r²SCAN", "program": "dft", "energy_above_hull_meV_per_atom": 5, "magnetic_order": "antiferromagnetic", "kind_of_order_is_decided_in_this_method": false}, "notes_on_the_results": {"notes": ["In the calculated order, spins are parallel out to 7.87 Å, and opposed in all of the Mn2–Mn2 pairs at 7.98 Å and in none at 8.63 Å. An element's sites are numbered as they come in the structure. The real crystal's pattern can be another.", "It isn't an altermagnet, since a translation takes one spin's atoms to the other's, which makes the two spins' bands the same at every k-point. None of the orders that were searched is one.", "The remaining notes are on the crystal's structure and ground state.", "The magnetic order is undecided, since the lowest states are too close to rank with confidence."]}}